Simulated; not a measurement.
{"formula": "NiPt2Te4", "space_group": "C2/m", "property": "relaxed structure and formation energy", "method": {"name": "r²SCAN", "program": "our DFT code", "known_error": "On compounds other than oxides and halides in our tests, it missed measured formation enthalpies by 0.06 eV per atom and volumes by 1.6% on average. Its competing phases and elements may have used any of our builds. Put on one zero, their energies agreed within 0.13 meV per atom in nine of ten, but about one magnetic run in fifty ended in another state."}, "notes": ["A learned potential took the relaxation's first steps, and DFT finished it. No distortion of lower symmetry was looked for, except any that an order of spins or orbitals brings, so the crystal may be unstable against one.", "The values with spin–orbit coupling rest on a further run, with no atom moved. All the others leave it out. In our tests on six compounds, our DFT code and VASP differed by 0.01 eV per atom on average in the coupling's effect on the formation energy.", "The hull is built from a list of measured and predicted phases of these elements, in the same method. Most of those were relaxed by a learned potential and then loosely by DFT, which in a few left the potential's cell as it was.", "In our tests the cohesive energies of 22 transition metals missed by 0.4 eV per atom on average, and a compound carries its elements' errors in proportion.", "The states at the Fermi level are averaged over about 0.1 eV.", "A label such as Te1 counts that element's sites, in the structure's order.", "The formation energy is relative to ferromagnetic fcc Ni, fcc Pt and trigonal Te.", "Our list of phases has no other structure of this formula, so none was compared."], "values": {"formation_energy_eV_per_atom": -0.263, "energy_above_hull_meV_per_atom": 104, "cohesive_energy_eV_per_atom": 3.85, "band_gap_eV": 0.0, "states_at_fermi_level_per_eV_per_atom": 0.45, "unenhanced_sommerfeld_coefficient_mJ_per_K2_per_mol_of_atoms": 1.06, "density_g_per_cm3": 10.12, "volume_Å3_per_atom": 22.49, "magnetic_order": "none", "formation_energy_with_spin_orbit_eV_per_atom": -0.235, "band_gap_with_spin_orbit_eV": 0.0, "states_at_fermi_level_with_spin_orbit_per_eV_per_atom": 0.49, "dimensions_of_bonding": 3, "is_polar": false, "nearest_neighbours_Å": {"Ni–Te": 2.67, "Pt–Te": 2.71}, "neighbours": {"Ni": "6 Te (2 at 2.67 and 4 at 2.73 Å) and 2 Pt at 2.78 Å [NiTe₆ octahedron, angles 82 to 98°]", "Pt": "6 Te at 2.71 to 2.78 Å and 1 Ni at 2.78 Å [PtTe₆ octahedron, angles 82 to 99°]", "Te1": "1 Ni at 2.67 Å and 3 Pt (2 at 2.71 and 1 at 2.73 Å)", "Te2": "2 Ni at 2.73 Å and 3 Pt (1 at 2.76 and 2 at 2.78 Å)"}, "shortest_distances_of_other_pairs_Å": {"Pt–Pt": 3.96}, "lowest_mixture_of_other_formulas": [{"formula": "PtTe2", "space_group": "P-3m1", "share_of_atoms": 0.857, "formation_energy_eV_per_atom": -0.429, "structure_is_from": "the Materials Project"}, {"formula": "Ni", "share_of_atoms": 0.143}], "energy_above_that_mixture_meV_per_atom": 104}, "structure": {"cell": {"a": 12.909, "b": 4.126, "c": 7.012, "beta": 122.54}, "sites": [["Ni", "2a", 0, 0, 0], ["Pt", "4i", 0.2549, 0, 0.2455], ["Te", "4i", 0.1182, 0, 0.7836], ["Te", "4i", 0.3752, 0, 0.7113]], "relaxed_in": "r²SCAN", "before_relaxation": {"source": "a calculated one from the Alexandria database", "space_group": "C2/m", "cell": {"a": 12.952, "b": 4.165, "c": 7.076, "beta": 123.11}, "sites": [["Ni", "2a", 0, 0, 0], ["Pt", "4i", 0.2561, 0, 0.2467], ["Te", "4i", 0.1174, 0, 0.7805], ["Te", "4i", 0.3745, 0, 0.7125]]}}, "notes_on_the_results": {"notes": ["Through its 6 Te, Ni shares faces with 2 Pt, edges with 2 Ni, and corners with 12 Pt. Through its 6 Te, Pt shares a face with 1 Ni, edges with 6 Pt, and corners with 6 Ni.", "No lower state came from starting with parallel or opposed spins. The first, coarse run had moments, which died in the relaxation."]}, "run_times": {"relaxation_and_ground_state": ["The learned potential PET-OMat, first guess at the structure, which DFT may not use (7 atoms): 18 s on 4 vCPUs (Intel Xeon).", "Our DFT code, r²SCAN single point, 9 runs (7 atoms): from 12 s (240 k-points, light settings) to 45 s (225 k-points, spin-polarised, light settings) on 4 vCPUs (Intel Xeon), summing to 3.7 min.", "Our DFT code, r²SCAN single point, 6 runs: from 8 s (7 atoms, 576 k-points) to 33 s (14 atoms, 120 k-points, spin-polarised, light settings) on 16 vCPUs, summing to 1.8 min.", "Our DFT code, r²SCAN relaxation, 2 runs (7 atoms, 270 k-points, spin-polarised, 6 steps): 17 to 23 s each on 16 vCPUs (AMD EPYC).", "Our DFT code, r²SCAN single point with band energies (7 atoms, 288 k-points, bands at 372 k-points): 13 s on 16 vCPUs (AMD EPYC).", "Our DFT code, r²SCAN single point with density of states (7 atoms, 135 k-points, 1,080-point k-mesh for the density of states): 9 s on 16 vCPUs (AMD EPYC).", "Our DFT code, r²SCAN+SOC single point with density of states (7 atoms, 135 k-points, 1,080-point k-mesh for the density of states): 38 s on 16 vCPUs (AMD EPYC).", "Together these used 71 vCPU-minutes."]}}